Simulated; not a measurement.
{"series": "Permittivity and gap: Ruddlesden–Popper A₂HfO₄, as a (001) film at +2% biaxial strain", "what_changes": "A", "about": "These values are gathered from the members' own records, and the series may have further members that aren't given here. A pair of members is compared in the methods that have both. The methods disagree on it if two put it in opposite orders, each by more than any stated margin, and it's otherwise too close to tell if one is within that margin. Signs are counted likewise. A percentage is null where the mean size is within the margin. Agreement between methods doesn't show that they're right.", "quantities": [{"quantity": "1000 over the static permittivity normal to the film", "methods_and_checks": ["DFT in VASP at 0 K, in small ordered cells, from structures that the learned potential PET-MAD proposed. Each functional has its own relaxations. A ferroelectric cell's permittivity is that of one frozen domain. So a dopant or strain that makes it more polar can lower it here, and yet raise it at room temperature, by bringing the Curie point nearer. No such permittivity has a check against measurements. Of the checks against measurements that bear on such cells, r²SCAN+rVV10 passed 2 and missed 1, as the members' records say."], "members": [{"member": "Ba", "note": "Its own record lists a doubt.", "r²SCAN+rVV10": 59.4, "PBEsol": 55.9, "LDA": 58.8}, {"member": "Ca", "r²SCAN+rVV10": 78.1, "PBEsol": 73.7, "LDA": 75.5}, {"member": "Sr", "r²SCAN+rVV10": 78.1, "PBEsol": 74.5, "LDA": 77.8}], "agreement": {"margin": 0.7, "all methods": {"on_each_member's_sign": {"agree": 3, "disagree": 0}, "on_each_pair's_order": {"agree": 2, "disagree": 0, "too_close_to_tell": 1}}, "PBEsol against r²SCAN+rVV10": {"on_each_member's_sign": {"agree": 3, "disagree": 0}, "on_each_pair's_order": {"agree": 2, "disagree": 0, "too_close_to_tell": 1}, "mean_difference": -3.83, "mean_absolute_difference_as_percent_of_the_mean_size": 5.3, "mean_absolute_difference_in_changes_between_members_as_percent_of_their_mean_size": 4.8}, "LDA against r²SCAN+rVV10": {"on_each_member's_sign": {"agree": 3, "disagree": 0}, "on_each_pair's_order": {"agree": 2, "disagree": 0, "too_close_to_tell": 1}, "mean_difference": -1.17, "mean_absolute_difference_as_percent_of_the_mean_size": 1.6, "mean_absolute_difference_in_changes_between_members_as_percent_of_their_mean_size": 12.3}}}, {"quantity": "1000 over the mean static permittivity", "methods_and_checks": ["DFT in VASP at 0 K, in small ordered cells, from structures that the learned potential PET-MAD proposed. Each functional has its own relaxations. A ferroelectric cell's permittivity is that of one frozen domain. So a dopant or strain that makes it more polar can lower it here, and yet raise it at room temperature, by bringing the Curie point nearer. No such permittivity has a check against measurements. Of the checks against measurements that bear on such cells, r²SCAN+rVV10 passed 2 and missed 1, as the members' records say."], "members": [{"member": "Ba", "note": "Its own record lists a doubt.", "r²SCAN+rVV10": 25.1, "PBEsol": 22.7, "LDA": 24.0}, {"member": "Ca", "r²SCAN+rVV10": 51.1, "PBEsol": 46.3, "LDA": 49.8}, {"member": "Sr", "r²SCAN+rVV10": 48.3, "PBEsol": 44.5, "LDA": 48.1}], "agreement": {"margin": 0.5, "all methods": {"on_each_member's_sign": {"agree": 3, "disagree": 0}, "on_each_pair's_order": {"agree": 3, "disagree": 0}}, "PBEsol against r²SCAN+rVV10": {"on_each_member's_sign": {"agree": 3, "disagree": 0}, "on_each_pair's_order": {"agree": 3, "disagree": 0}, "mean_difference": -3.67, "mean_absolute_difference_as_percent_of_the_mean_size": 8.8, "mean_absolute_difference_in_changes_between_members_as_percent_of_their_mean_size": 9.2}, "LDA against r²SCAN+rVV10": {"on_each_member's_sign": {"agree": 3, "disagree": 0}, "on_each_pair's_order": {"agree": 3, "disagree": 0}, "mean_difference": -0.867, "mean_absolute_difference_as_percent_of_the_mean_size": 2.1, "mean_absolute_difference_in_changes_between_members_as_percent_of_their_mean_size": 4.2}}}, {"quantity": "the permittivity between fields of ±1 MV/cm normal to the film", "methods_and_checks": ["DFT in VASP at 0 K, in small ordered cells, from structures that the learned potential PET-MAD proposed. Each functional has its own relaxations. For such cells it has no check against measurements."], "members": [{"member": "Ba", "note": "Its own record lists a doubt.", "r²SCAN+rVV10": 16.9, "PBEsol": 17.9, "LDA": 17.0}, {"member": "Ca", "r²SCAN+rVV10": 12.8, "PBEsol": 13.6, "LDA": 13.2}, {"member": "Sr", "r²SCAN+rVV10": 12.9, "PBEsol": 13.4, "LDA": 12.8}], "agreement": {"margin": 0.5, "all methods": {"on_each_member's_sign": {"agree": 3, "disagree": 0}, "on_each_pair's_order": {"agree": 2, "disagree": 0, "too_close_to_tell": 1}}, "PBEsol against r²SCAN+rVV10": {"on_each_member's_sign": {"agree": 3, "disagree": 0}, "on_each_pair's_order": {"agree": 2, "disagree": 0, "too_close_to_tell": 1}, "mean_difference": 0.767, "mean_absolute_difference_as_percent_of_the_mean_size": 5.4, "mean_absolute_difference_in_changes_between_members_as_percent_of_their_mean_size": 12.2}, "LDA against r²SCAN+rVV10": {"on_each_member's_sign": {"agree": 3, "disagree": 0}, "on_each_pair's_order": {"agree": 2, "disagree": 0, "too_close_to_tell": 1}, "mean_difference": 0.133, "mean_absolute_difference_as_percent_of_the_mean_size": 1.4, "mean_absolute_difference_in_changes_between_members_as_percent_of_their_mean_size": 12.2}}}, {"quantity": "the gap, in eV", "methods_and_checks": ["DFT in VASP at 0 K, in small ordered cells, from structures that the learned potential PET-MAD proposed. Each functional has its own relaxations, but for the hybrids and any G₀W₀, which are on the r²SCAN+rVV10 structures. Of the checks against measurements that bear on such cells, HSE06 passed 1 and missed none, as the members' records say."], "members": [{"member": "Ba", "note": "Its own record lists a doubt.", "r²SCAN+rVV10": 3.84, "PBEsol": 3.26, "LDA": 3.18, "HSE06": 4.91, "dielectric-dependent hybrid": 5.44}, {"member": "Ca", "r²SCAN+rVV10": 4.73, "PBEsol": 4.16, "LDA": 4.12, "HSE06": 5.88, "dielectric-dependent hybrid": 6.62}, {"member": "Sr", "r²SCAN+rVV10": 4.16, "PBEsol": 3.53, "LDA": 3.46, "HSE06": 5.23, "dielectric-dependent hybrid": 5.94}], "agreement": {"margin": 0.02, "all methods": {"on_each_member's_sign": {"agree": 3, "disagree": 0}, "on_each_pair's_order": {"agree": 3, "disagree": 0}}, "PBEsol against r²SCAN+rVV10": {"on_each_member's_sign": {"agree": 3, "disagree": 0}, "on_each_pair's_order": {"agree": 3, "disagree": 0}, "mean_difference": -0.593, "mean_absolute_difference_as_percent_of_the_mean_size": 14.0, "mean_absolute_difference_in_changes_between_members_as_percent_of_their_mean_size": 6.7}, "LDA against r²SCAN+rVV10": {"on_each_member's_sign": {"agree": 3, "disagree": 0}, "on_each_pair's_order": {"agree": 3, "disagree": 0}, "mean_difference": -0.657, "mean_absolute_difference_as_percent_of_the_mean_size": 15.5, "mean_absolute_difference_in_changes_between_members_as_percent_of_their_mean_size": 10.1}, "HSE06 against r²SCAN+rVV10": {"on_each_member's_sign": {"agree": 3, "disagree": 0}, "on_each_pair's_order": {"agree": 3, "disagree": 0}, "mean_difference": 1.1, "mean_absolute_difference_as_percent_of_the_mean_size": 25.8, "mean_absolute_difference_in_changes_between_members_as_percent_of_their_mean_size": 9.0}, "dielectric-dependent hybrid against r²SCAN+rVV10": {"on_each_member's_sign": {"agree": 3, "disagree": 0}, "on_each_pair's_order": {"agree": 3, "disagree": 0}, "mean_difference": 1.76, "mean_absolute_difference_as_percent_of_the_mean_size": 41.4, "mean_absolute_difference_in_changes_between_members_as_percent_of_their_mean_size": 32.6}}}]}